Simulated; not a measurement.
{"formula": "CsNbB2O6", "space_group": "Pmn2_1", "property": "band gap under pressure", "method": {"name": "r²SCAN, from cells of slightly less and more volume with the shape and atoms relaxed, at 0 K", "program": "dft", "known_error": "In our tests of r²SCAN on nine mostly stiff crystals without moments, the gap's dE/d ln V was on average 1.0 eV from the measured one and its dE/dP 7 meV per GPa, though a soft crystal's error per GPa can be many times that."}, "notes": ["The remaining notes are on the crystal's structure and ground state.", "In a wide-gap oxide of Ti, V, Nb, Ta, Mo or W, the gap in r²SCAN is typically 0 to 15% below the measured edge of absorption, by our tests."], "caution": "Some of these results are doubtful; see the notes after them.", "values": {"gap_slope_with_pressure_meV_per_GPa": null, "gap_slope_with_log_volume_eV": null, "least_direct_gap_slope_with_log_volume_eV": 3.39, "hydrostatic_bulk_modulus_GPa": 54.7}, "structure": {"cell": {"a": 7.579, "b": 3.996, "c": 9.766}, "sites": [["Cs", "2a", 0, 0.0305, 0], ["Nb", "2a", 0, 0.3859, 0.3897], ["B", "4b", 0.1632, 0.5111, 0.678], ["O", "2a", 0, 0.5346, 0.7439], ["O", "2a", 0, 0.937, 0.3889], ["O", "4b", 0.1765, 0.4408, 0.5429], ["O", "4b", 0.191, 0.4346, 0.2551]], "relaxed_in": "r²SCAN", "starting_structure": "a measured one from the Crystallography Open Database"}, "ground_state": {"method": "r²SCAN", "program": "dft", "energy_above_hull_meV_per_atom": 0, "band_gap_eV": 3.81, "magnetic_order": "none"}, "notes_on_the_results": {"notes": ["With 2% less and more volume (steps of 0.02 in ln V), and the shape and atoms relaxed, the pressure changes by +1.11 and −1.08 GPa, which is a bulk modulus of 54.7 GPa. Each 1% of volume changes a by 0.16%, b by 0.47% and c by 0.37%.", "The r²SCAN gap changes by −73 meV when squeezed and by +85 meV when stretched. Those make no single slope. The squeezed side alone gives a dE/d ln V of 3.66 eV and the stretched side 4.24, and neither counts as a result.", "The least direct gap changes by −66 meV when squeezed and by +70 meV when stretched, so its dE/d ln V is 3.39 eV and its dE/dP is −62.1 meV per GPa."]}, "run_times": {"this_property": ["r²SCAN relaxation in a fixed cell, 8 runs (20 atoms, 126 k-points): from 13 s (1 step) to 35 s (7 steps) on 16 vCPUs (AMD EPYC), summing to 3.6 min.", "r²SCAN single point with band energies, 3 runs (20 atoms, 36 k-points): from 11 s (bands at 43 k-points) to 13 s (bands at 40 k-points) on 16 vCPUs (AMD EPYC), summing to 36 s.", "Together these used 67 vCPU-minutes."]}}